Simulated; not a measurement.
{"material": "amorphous Si₀.₉Sc₀.₁O₁.₉₅ on InAlAs₂", "family": "amorphous insulators on silicon, germanium and other cubic channels", "design": {"channel": "InAlAs2", "host": "Si", "guest": "Sc", "share": 0.1, "nitrogen": 0}, "what": "band alignment of amorphous Si₀.₉Sc₀.₁O₁.₉₅ and InAlAs₂(001), as the mean of 10 stacks", "method": "A stack is periodic, with two abrupt interfaces on InAlAs₂(001), and has no native oxide, interlayer, hydrogen or fixed charge. Both of the channel's faces end in Al and In. The insulator has just enough extra anions to take the electrons of the faces' cut bonds. The channel is an unstrained, ordered cell of eight atoms, and not a random alloy. The insulator was melted and quenched between the faces by the learned potential PET-MAD, with every mass set to 25 u, under restraints that keep the channel whole, its back bonds free of anions, the anions apart and the film unpolarised. Then r²SCAN relaxed it for up to about eight steps at one k-point, with the channel's inner planes held, and lined up the two sides by the potentials at their atoms. The insulator's edges are medians over 6 cells of the glass alone, which PET-MAD quenched and r²SCAN relaxed. They are from PBE0 with 1/ε∞ of exact exchange, in one snapshot of PET-MAD's zero-point and 300 K vibrations. The channel's edges are HSE06's at r²SCAN's lattice, with the valence edge raised as spin–orbit coupling raises r²SCAN's. The code is our DFT code, but for the channel's lattice and spin–orbit shift and the glass's ε∞, which are VASP's. The optical permittivity is from r²SCAN in VASP.", "check_against_measurements": {"summary": "This method failed its check, against internal photoemission from one group on 12 channels and photoemission from seven groups on silicon. Between channels, a change in the insulator's conduction edge over the channel's valence edge was 0.68 eV off (root mean square), where 0.5 was allowed and predicting no change gives 0.70. A change of insulator was 0.69 eV off for electrons, against 0.64, and 0.87 for holes, against 0.92. Without silica, both were about twice as far off as predicting no change. Against internal photoemission, the conduction edges of insulators other than silica lay 0.5 eV too low on silicon, on average, and 0.5 eV too high on germanium. Barriers for holes were 0.7 eV too high on average, and Al₂O₃'s and HfO₂'s on silicon 0.9 to 2.3 eV too high. Nine of the alloy channels weren't compared, SiGe among them. The channel's gap, which the barrier for electrons subtracts, is unchecked, as are the density, the permittivity and the bonds.", "properties": {}}, "caveats": ["The potential feels no long-range field, and it sets where the ions near the interface end up, and so the interface's dipole. Melting eight pairs again in r²SCAN moved their mean barriers by up to 0.7 eV, and the standard errors leave that out.", "A stack has a gap if r²SCAN gives it over 0.3 eV at its one k-point. The others are averaged in, and the mean is unsound if they are the majority.", "By our own rule, a cell is partly crystallised if its cations' strongest Bragg peak is over half a perfect crystal's. Glassy ones have 0.15 to 0.4 of it, and some lie between.", "The hybrid's gaps of these glasses can miss those of real films by about 2 eV either way. Silica's is 9.9 eV against a measured 8.9 (Afanas'ev and Stesmans, 2000)."], "percent_of_stacks_with_a_gap": 90.0, "channel_gap_ev": 1.361, "values": {"electron_barrier_ev": 3.291, "hole_barrier_ev": 4.475, "insulator_gap_ev": 9.127, "density_g_cm3": 2.341, "optical_permittivity": 2.259}, "standard_errors_of_sampling": {"electron_barrier_ev": 0.306, "hole_barrier_ev": 0.201, "insulator_gap_ev": 0.212, "density_g_cm3": 0.038, "optical_permittivity": 0.028}, "standard_deviation_between_stacks_ev": 0.572, "with_the_glass_edges_from": {"r2scan": {"electron_barrier_ev": 2.2, "hole_barrier_ev": 2.204}, "hse06": {"electron_barrier_ev": 2.641, "hole_barrier_ev": 3.046}, "dielectric_dependent_pbe0_at_rest": {"electron_barrier_ev": 3.531, "hole_barrier_ev": 4.795}}, "partly_crystallised_but_counted_with_the_rest": {"stacks": "0 of 10", "cells_of_the_glass": "0 of 6"}, "definitions": "The barrier for holes is the channel's valence edge less the insulator's, and that for electrons is the insulator's conduction edge less the channel's. By our own rule, the glass's valence edge passes over one filled level for every 20 anions, which in oxides usually puts it 0.2 to 0.7 eV under the highest, and with nitrogen can put it further. Its conduction edge passes over up to as many empty levels that are spread over fewer than ten atoms.", "run_times": ["r²SCAN and HSE06 on the channel's crystal in our DFT code (8 atoms): 322 s on 16 vCPUs (Intel Xeon).", "melt, quench and vibrations of the glass with PET-MAD, 6 runs (115 atoms): 929 to 3,135 s each on 4 vCPUs (AMD EPYC, Intel Xeon).", "r²SCAN relaxation of the glass in our DFT code, 6 runs (115 atoms): 183 to 496 s each on 16 vCPUs (AMD EPYC, Intel Xeon).", "levels of the glass in our DFT code, once with HSE06 and twice with dielectric-dependent PBE0, 6 runs (115 atoms): 244 to 432 s each on 16 vCPUs (AMD EPYC, Intel Xeon).", "melt and quench of the insulator on the channel with PET-MAD, 10 runs (262 atoms): 617 to 1,680 s each on 16 vCPUs (AMD EPYC, Intel Xeon).", "r²SCAN relaxation of the stack in our DFT code, 10 runs (262 atoms): 230 to 549 s each on 16 vCPUs (AMD EPYC, Intel Xeon)."]}